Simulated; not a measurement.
{"formula": "IrPdAs", "space_group": "P4/nmm", "property": "relaxed structure and formation energy", "method": {"name": "r²SCAN", "program": "our DFT code", "known_error": "On compounds other than oxides and halides in our tests, it missed measured formation enthalpies by 0.06 eV per atom and volumes by 1.6% on average. Its competing phases and elements may have used any of our builds. Put on one zero, their energies agreed within 0.13 meV per atom in nine of ten, but about one magnetic run in fifty ended in another state."}, "notes": ["A learned potential took the relaxation's first steps, and DFT finished it. No distortion of lower symmetry was looked for, except any that an order of spins or orbitals brings, so the crystal may be unstable against one.", "The values with spin–orbit coupling rest on a further run, with no atom moved. All the others leave it out. In our tests on six compounds, our DFT code and VASP differed by 0.01 eV per atom on average in the coupling's effect on the formation energy.", "The hull is built from a list of measured and predicted phases of these elements, in the same method. Most of those were relaxed by a learned potential and then loosely by DFT, which in a few left the potential's cell as it was.", "In our tests the cohesive energies of 22 transition metals missed by 0.4 eV per atom on average, and a compound carries its elements' errors in proportion.", "The states at the Fermi level are averaged over about 0.1 eV.", "The formation energy is relative to fcc Ir, fcc Pd (ferromagnetic in r²SCAN, unlike the real metal; the moments lower that metal by about 10 meV per Pd atom) and black As (not its usual form).", "Our list of phases has no other structure of this formula, so none was compared."], "structure": {"origin_choice": 2, "cell": {"a": 3.946, "c": 6.147}, "sites": [["Ir", "2a", 0.75, 0.25, 0], ["Pd", "2c", 0.25, 0.25, 0.3702], ["As", "2c", 0.25, 0.25, 0.7586]], "relaxed_in": "r²SCAN", "before_relaxation": {"source": "a calculated one from the Alexandria database", "space_group": "P4/nmm", "origin_choice": 2, "cell": {"a": 3.975, "c": 6.202}, "sites": [["Ir", "2a", 0.75, 0.25, 0], ["Pd", "2c", 0.25, 0.25, 0.3675], ["As", "2c", 0.25, 0.25, 0.7567]]}}, "values": {"formation_energy_eV_per_atom": -0.274, "energy_above_hull_meV_per_atom": 74, "cohesive_energy_eV_per_atom": 4.97, "band_gap_eV": 0.0, "states_at_fermi_level_per_eV_per_atom": 0.13, "unenhanced_sommerfeld_coefficient_mJ_per_K2_per_mol_of_atoms": 0.3, "density_g_per_cm3": 12.96, "volume_Å3_per_atom": 15.95, "magnetic_order": "none", "formation_energy_with_spin_orbit_eV_per_atom": -0.248, "band_gap_with_spin_orbit_eV": 0.0, "states_at_fermi_level_with_spin_orbit_per_eV_per_atom": 0.14, "dimensions_of_bonding": 3, "is_polar": false, "nearest_neighbours_Å": {"Pd–As": 2.39, "Ir–As": 2.47}, "neighbours": {"Ir": "4 As at 2.47 Å, 4 Ir at 2.79 Å and 4 Pd at 3.01 Å [IrAs₄ tetrahedron]", "Pd": "5 As (1 at 2.39 and 4 at 2.90 Å) and 4 Ir at 3.01 Å", "As": "5 Pd (1 at 2.39 and 4 at 2.90 Å) and 4 Ir at 2.47 Å"}, "shortest_distances_of_other_pairs_Å": {"Pd–Pd": 3.21}, "lowest_mixture_of_other_formulas": [{"formula": "Pd3As", "space_group": "I-4", "share_of_atoms": 0.444, "formation_energy_eV_per_atom": -0.368, "structure_is_from": "the Materials Project"}, {"formula": "IrAs2", "space_group": "P2_1/c", "share_of_atoms": 0.333, "formation_energy_eV_per_atom": -0.555, "structure_is_from": "the Materials Project"}, {"formula": "Ir", "share_of_atoms": 0.222}], "energy_above_that_mixture_meV_per_atom": 74}, "notes_on_the_results": {"notes": ["Through its 4 As, Ir shares edges with 4 Ir and 4 Pd, and corners with 4 Ir (Ir–As–Ir 106°) and 12 Pd. Through its 5 As, Pd shares edges with 4 Ir and 8 Pd, and corners with 12 Ir and 4 Pd (Pd–As–Pd 148°).", "No lower state came from starting with parallel spins.", "Its electrons could fill whole bands, but these overlap the next by at least 1.45 eV."]}, "run_times": {"relaxation_and_ground_state": ["The learned potential PET-MAD, first guess at the structure, which DFT may not use (6 atoms): 17 s on 4 vCPUs (AMD EPYC).", "Our DFT code, r²SCAN single point, 5 runs (6 atoms): from 8 s (96 k-points, spin-polarised) to 15 s (968 k-points) on 4 vCPUs (AMD EPYC), summing to 57 s.", "Our DFT code, r²SCAN relaxation (6 atoms, 384 k-points, 6 steps): 17 s on 4 vCPUs (AMD EPYC).", "Our DFT code, r²SCAN relaxation (6 atoms, 968 k-points, 4 steps): 10 s on 16 vCPUs (AMD EPYC).", "Our DFT code, r²SCAN single point with band energies (6 atoms, 490 k-points, bands at 233 k-points): 18 s on 4 vCPUs (AMD EPYC).", "Our DFT code, r²SCAN single point with density of states (6 atoms, 216 k-points, 1,728-point k-mesh for the density of states): 16 s on 4 vCPUs (AMD EPYC).", "Our DFT code, r²SCAN+SOC single point with density of states (6 atoms, 216 k-points, 1,728-point k-mesh for the density of states): 16 s on 16 vCPUs (AMD EPYC).", "Together these used 15 vCPU-minutes."]}}